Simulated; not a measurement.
{"formula": "CaAg4In2Ga", "space_group": "R-3m", "property": "optical response and colour of a metal", "method": {"name": "r²SCAN", "program": "dft", "known_error": "In our tests on 21 metals, its reflectance near 633 nm missed the measured one by 4 percentage points in the median, but by 19 to 28 in copper, TiN and AuAl₂, and in an earlier test by 38 in VN."}, "notes": ["The spectrum is that of independent particles, without local fields or spin–orbit coupling. The free electrons' damping isn't calculated, but taken as 0.1 eV. The transitions between bands are smeared by 0.1 eV, and their lifetimes, which would smooth peaks and dips, are left out.", "A reflectance is a flat surface's at normal incidence, and the colour is that of its mirror reflection in daylight. They and ε are means over polarisations. The film is free-standing and has that mean ε, and the sunlight is AM1.5G. The sphere is far smaller than the wavelength, and a value for a range is a mean over photon energy. The dip is the lowest clear local minimum from 390 to 750 nm, and its place is only rough.", "r²SCAN puts the filled d bands of Ag too high, so any transitions from them begin too low, in a true metal by some tenths of an eV.", "The lowest plasmon is taken as the first energy at which ε₁ rises through zero with an ε₂ under 2, or under 5 if that zero is sharp. The strongest peak of energy loss can lie far higher. Over 8 eV ε₁ often grazes zero, so the plasmon can be many eV wide, and another zero could have counted. Its energy hasn't been tested against measurement."], "structure": {"cell": {"a": 4.703, "c": 26.25}, "sites": [["Ca", "3a", 0, 0, 0], ["Ag", "6c", 0, 0, 0.1355], ["Ag", "6c", 0, 0, 0.3987], ["In", "6c", 0, 0, 0.2543], ["Ga", "3b", 0, 0, 0.5]], "relaxed_in": "r²SCAN", "starting_structure": "a calculated one from the Alexandria database"}, "values": {"unscreened_plasma_energy_of_free_electrons_eV": 6.14, "least_unscreened_plasma_energy_over_polarisations_eV": 5.51, "polarisation_of_plasmon_and_onset": "across c", "lowest_plasmon_eV": 10.55, "interband_onset_eV": null, "reflectance_percent": {"450 nm": 74, "550 nm": 70, "633 nm": 70, "650 nm": 71}, "permittivity_at_633_nm": {"ε1": -15, "ε2": 19}, "dip_in_reflectance": {"wavelength_nm": 560, "reflectance_percent": 69}, "interband_ε2": {"0.5 eV": 78, "0.75 eV": 44, "1 eV": 34, "1.25 eV": 34, "1.5 eV": 32, "2 eV": 18, "3 eV": 7.4, "5 eV": 2.8}, "plasmonic_quality_−ε1/ε2_at_633_nm": 0.78, "colour_CIELAB": {"L*": 87, "a*": -1, "b*": -2, "C*": 2}, "sunlight_absorbed_by_an_opaque_piece_percent": 25, "daylight_through_a_10_nm_film_percent": 20, "width_of_hyperbolic_range_eV": 0.0, "absorption_of_a_small_sphere_in_water_um2_per_um3": {"400 to 700 nm": 13, "700 to 1350 nm": 3.4}, "mean_interband_ε2_from_800_to_2500_nm": 42}, "ground_state": {"method": "r²SCAN", "program": "dft", "energy_above_hull_meV_per_atom": 136, "magnetic_order": "none"}, "notes_on_the_results": {"notes": ["The free electrons' plasma energy is 6.14 eV (6.4 across c and 5.5 along c). The plasmon is given for light polarised across c, where the crystal conducts best. With the transitions between bands, the lowest plasmon lies at 10.55 eV, where that polarisation's ε₁ rises through zero and ε₂, with the free electrons' part, is 1.0.", "For light polarised across c, the ε₂ of the transitions between bands is already over 1 at 0.3 eV, the lowest energy that is looked at, so no onset is given. A clear window, in which it stays under 1 just above the plasmon, is looked for only where the plasmon lies under 5 eV.", "At 633 nm, by axis, ε is −11 + 19i across c and −23 + 19i along c. Depending on the polarisation, it reflects 66% across c and 79% along c, a contrast of 13 points.", "Between 0.5 and 5 eV, a small sphere of it in water absorbs with its most prominent peak at 4.44 eV, where its cross-section for each volume is 168 μm² per μm³ and ε is −3.3 + 2.7i for the polarisation that absorbs most. The sphere's plasmon needs ε₁ near −3.5 and a small ε₂."]}, "run_times": {"this_property": ["r²SCAN single point with independent-particle optics (8 atoms, 400 k-points, 118 bands, k·p interpolation between the k-points): 80 s on 4 vCPUs (Intel Xeon)."]}}